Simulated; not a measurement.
{"series": "Wet etching of Si(CH(CH₃)₂)(OH)₂–OSiH₃, with 3 further water molecules", "what_changes": "the etchant", "about": "These values are gathered from the members' own records, and the series may have further members that aren't given here. A pair of members is compared in the methods that have both. The methods disagree on it if two put it in opposite orders, each by more than any stated margin, and it's otherwise too close to tell if one is within that margin. Signs are counted likewise. A percentage is null where the mean size is within the margin. Agreement between methods doesn't show that they're right.", "quantities": [{"quantity": "the free-energy barrier at 25 °C, in kJ/mol, as the largest rise from the separate reactants, their complex or an intermediate", "methods_and_checks": ["Each cluster is a free molecule, whose name gives the bond that breaks after a dash, or as atoms 1 and 2 of its SMILES, and one step's rate isn't a film's etch rate. The functionals' values are def2-TZVPD single points by PySCF 2.15.1, in SMD water unless another continuum is named, on B3LYP-D4's structures, which a learned potential proposed, and with B3LYP-D4's vibrations. Any CCSD(T) is Psi4 1.11's DLPNO, with MP2's correction to the basis limit and ωB97M-V's solvation. The separate reactants are the cluster alone, and the etchant with its waters, each at 1 mol/L but for water, which is pure. Every method's barrier is along the path whose top is the lowest found by ωB97M-V, though it may start from a minimum beside that path, and every method's highest free energy is on that same path, which needn't be the lowest by the other methods. These calculations missed their check against measurements. ωB97M-V's barriers are 13 kJ/mol (17%) off on average for molecules in water, and order 49 of 53 clearly different pairs rightly, but its differences are about as far off as the measured ones are large. Against films' etch rates it's 27 kJ/mol (30%) off for Si, Ge and their compounds, and 44 (54%) too low for metals' oxides. It orders only 24 of 35 clear pairs of films rightly, and wrongly makes nitride faster than silica in dilute HF, and Ge slower than Si in H₂O₂.", {"for": ["OH⁻", "H₃O⁺ (hydrolysis)", "water, helped by H₃PO₄"], "about": "Water's own path also runs in such a bath, so a barrier above water's doesn't mean that this etchant slows the step."}, {"for": ["H₃O⁺ (hydrolysis)"], "about": "H₃O⁺ has to stay beside the bond, and one of its own few waters attacks, so its barrier is probably higher than in a bath. "}, {"for": ["HF with H₃O⁺"], "about": "The etchant's parts start together, and the cost of bringing them together from a dilute bath is left out."}], "members": [{"member": "water", "note": "Associative.", "ωB97M-V": 112.1, "PBE0-D3(BJ)": 107.2, "r²SCAN-D4": 97.5, "LC-ωPBE-D3(BJ)": 112.8, "ωB97M-V in C-PCM": 117.4}, {"member": "OH⁻", "note": "Associative.", "ωB97M-V": 57.0, "PBE0-D3(BJ)": 64.4, "r²SCAN-D4": 60.6, "LC-ωPBE-D3(BJ)": 61.4, "ωB97M-V in C-PCM": 54.9}, {"member": "H₃O⁺ (hydrolysis)", "note": "Associative.", "PBE0-D3(BJ)": 96.5, "r²SCAN-D4": 94.0, "LC-ωPBE-D3(BJ)": 97.0, "ωB97M-V in C-PCM": 97.1}, {"member": "HF", "note": "Associative.", "ωB97M-V": 65.5, "PBE0-D3(BJ)": 69.4, "r²SCAN-D4": 60.7, "LC-ωPBE-D3(BJ)": 70.5, "ωB97M-V in C-PCM": 73.5}, {"member": "F⁻", "note": "Associative.", "ωB97M-V": 70.5, "PBE0-D3(BJ)": 76.1, "r²SCAN-D4": 63.7, "LC-ωPBE-D3(BJ)": 82.8, "ωB97M-V in C-PCM": 67.6}, {"member": "HF₂⁻", "note": "Associative.", "ωB97M-V": 72.1, "PBE0-D3(BJ)": 74.8, "r²SCAN-D4": 61.3, "LC-ωPBE-D3(BJ)": 82.2, "ωB97M-V in C-PCM": 68.1}, {"member": "HF with H₃O⁺", "note": "Associative. Its zero leaves out the coming together of HF and H₃O⁺ from a dilute bath, whose free energy is +21 kJ/mol by ωB97M-V at 1 mol/L, from three waters round each. Its record lists a doubt.", "ωB97M-V": 67.1, "PBE0-D3(BJ)": 71.9, "r²SCAN-D4": 64.6, "LC-ωPBE-D3(BJ)": 72.4, "ωB97M-V in C-PCM": 68.3}, {"member": "water, helped by H₃PO₄", "note": "Associative.", "ωB97M-V": 100.3, "PBE0-D3(BJ)": 98.0, "r²SCAN-D4": 92.4, "LC-ωPBE-D3(BJ)": 99.5, "ωB97M-V in C-PCM": 111.1}]}, {"quantity": "the path's highest free energy above the separate reactants at 25 °C, in kJ/mol", "methods_and_checks": ["Each cluster is a free molecule, whose name gives the bond that breaks after a dash, or as atoms 1 and 2 of its SMILES, and one step's rate isn't a film's etch rate. The functionals' values are def2-TZVPD single points by PySCF 2.15.1, in SMD water unless another continuum is named, on B3LYP-D4's structures, which a learned potential proposed, and with B3LYP-D4's vibrations. Any CCSD(T) is Psi4 1.11's DLPNO, with MP2's correction to the basis limit and ωB97M-V's solvation. The separate reactants are the cluster alone, and the etchant with its waters, each at 1 mol/L but for water, which is pure. Every method's barrier is along the path whose top is the lowest found by ωB97M-V, though it may start from a minimum beside that path, and every method's highest free energy is on that same path, which needn't be the lowest by the other methods. These calculations missed their check against measurements. ωB97M-V's barriers are 13 kJ/mol (17%) off on average for molecules in water, and order 49 of 53 clearly different pairs rightly, but its differences are about as far off as the measured ones are large. Against films' etch rates it's 27 kJ/mol (30%) off for Si, Ge and their compounds, and 44 (54%) too low for metals' oxides. It orders only 24 of 35 clear pairs of films rightly, and wrongly makes nitride faster than silica in dilute HF, and Ge slower than Si in H₂O₂.", {"for": ["OH⁻", "H₃O⁺ (hydrolysis)", "water, helped by H₃PO₄"], "about": "Water's own path also runs in such a bath, so a barrier above water's doesn't mean that this etchant slows the step."}, {"for": ["H₃O⁺ (hydrolysis)"], "about": "H₃O⁺ has to stay beside the bond, and one of its own few waters attacks, so its barrier is probably higher than in a bath. "}, {"for": ["HF with H₃O⁺"], "about": "The etchant's parts start together, and the cost of bringing them together from a dilute bath is left out."}], "members": [{"member": "water", "ωB97M-V": 112.1, "PBE0-D3(BJ)": 107.2, "r²SCAN-D4": 97.5, "LC-ωPBE-D3(BJ)": 112.8, "ωB97M-V in C-PCM": 117.4}, {"member": "OH⁻", "ωB97M-V": 45.6, "PBE0-D3(BJ)": 53.3, "r²SCAN-D4": 44.2, "LC-ωPBE-D3(BJ)": 55.8, "ωB97M-V in C-PCM": 42.6}, {"member": "H₃O⁺ (hydrolysis)", "PBE0-D3(BJ)": 96.5, "r²SCAN-D4": 94.0, "LC-ωPBE-D3(BJ)": 97.0, "ωB97M-V in C-PCM": 97.1}, {"member": "HF", "ωB97M-V": 65.5, "PBE0-D3(BJ)": 69.4, "r²SCAN-D4": 60.7, "LC-ωPBE-D3(BJ)": 70.5, "ωB97M-V in C-PCM": 73.5}, {"member": "F⁻", "ωB97M-V": 70.5, "PBE0-D3(BJ)": 76.1, "r²SCAN-D4": 63.7, "LC-ωPBE-D3(BJ)": 82.8, "ωB97M-V in C-PCM": 67.6}, {"member": "HF₂⁻", "ωB97M-V": 72.1, "PBE0-D3(BJ)": 74.8, "r²SCAN-D4": 61.3, "LC-ωPBE-D3(BJ)": 82.2, "ωB97M-V in C-PCM": 68.1}, {"member": "HF with H₃O⁺", "ωB97M-V": 67.1, "PBE0-D3(BJ)": 71.9, "r²SCAN-D4": 64.6, "LC-ωPBE-D3(BJ)": 72.4, "ωB97M-V in C-PCM": 68.3}, {"member": "water, helped by H₃PO₄", "ωB97M-V": 100.3, "PBE0-D3(BJ)": 98.0, "r²SCAN-D4": 92.4, "LC-ωPBE-D3(BJ)": 99.5, "ωB97M-V in C-PCM": 111.1}]}, {"quantity": "the free energy of the whole reaction with the neutral reagent, between separate molecules with no explicit water at 25 °C, in kJ/mol", "methods_and_checks": ["Each cluster is a free molecule, whose name gives the bond that breaks after a dash, or as atoms 1 and 2 of its SMILES, and one step's rate isn't a film's etch rate. The functionals' values are def2-TZVPD single points by PySCF 2.15.1, in SMD water unless another continuum is named, on B3LYP-D4's structures, which a learned potential proposed, and with B3LYP-D4's vibrations. Any CCSD(T) is Psi4 1.11's DLPNO, with MP2's correction to the basis limit and ωB97M-V's solvation. The separate reactants are the cluster alone, and the etchant with its waters, each at 1 mol/L but for water, which is pure.", "Against eight measured equilibria, ωB97M-V's net reactions are 28 kJ/mol (109%) too favourable for the four in which HF replaces a borate's OH, and 6 (47%) off on average for the rest.", {"for": ["HF"], "about": "Against the NBS tables (Wagman et al., J. Phys. Chem. Ref. Data 11, Suppl. 2, 1982), ωB97M-V in SMD hydrates a lone HF 14 kJ/mol (43%) too weakly, and a water 4 kJ/mol (16%) too strongly, which by itself makes the side with HF too high."}], "members": [{"member": "water", "ωB97M-V": 6.9, "PBE0-D3(BJ)": 7.6, "r²SCAN-D4": 5.8, "LC-ωPBE-D3(BJ)": 9.7, "CCSD(T)": 8.5, "ωB97M-V in C-PCM": 7.9}, {"member": "HF", "ωB97M-V": -31.7, "PBE0-D3(BJ)": -29.5, "r²SCAN-D4": -34.6, "LC-ωPBE-D3(BJ)": -27.9, "CCSD(T)": -30.0, "ωB97M-V in C-PCM": -28.6}], "agreement": {"margin": 4.0, "all methods": {"on_each_member's_sign": {"agree": 2, "disagree": 0}, "on_each_pair's_order": {"agree": 1, "disagree": 0}}, "PBE0-D3(BJ) against ωB97M-V": {"on_each_member's_sign": {"agree": 2, "disagree": 0}, "on_each_pair's_order": {"agree": 1, "disagree": 0}, "mean_difference": 1.45, "mean_absolute_difference_as_percent_of_the_mean_size": 7.5, "mean_absolute_difference_in_changes_between_members_as_percent_of_their_mean_size": 3.9}, "r²SCAN-D4 against ωB97M-V": {"on_each_member's_sign": {"agree": 2, "disagree": 0}, "on_each_pair's_order": {"agree": 1, "disagree": 0}, "mean_difference": -2.0, "mean_absolute_difference_as_percent_of_the_mean_size": 10.4, "mean_absolute_difference_in_changes_between_members_as_percent_of_their_mean_size": 4.7}, "LC-ωPBE-D3(BJ) against ωB97M-V": {"on_each_member's_sign": {"agree": 2, "disagree": 0}, "on_each_pair's_order": {"agree": 1, "disagree": 0}, "mean_difference": 3.3, "mean_absolute_difference_as_percent_of_the_mean_size": 17.1, "mean_absolute_difference_in_changes_between_members_as_percent_of_their_mean_size": 2.6}, "CCSD(T) against ωB97M-V": {"on_each_member's_sign": {"agree": 2, "disagree": 0}, "on_each_pair's_order": {"agree": 1, "disagree": 0}, "mean_difference": 1.65, "mean_absolute_difference_as_percent_of_the_mean_size": 8.5, "mean_absolute_difference_in_changes_between_members_as_percent_of_their_mean_size": 0.3}, "ωB97M-V in C-PCM against ωB97M-V": {"on_each_member's_sign": {"agree": 2, "disagree": 0}, "on_each_pair's_order": {"agree": 1, "disagree": 0}, "mean_difference": 2.05, "mean_absolute_difference_as_percent_of_the_mean_size": 10.6, "mean_absolute_difference_in_changes_between_members_as_percent_of_their_mean_size": 5.4}}}]}